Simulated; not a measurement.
{"formula": "LaAl", "space_group": "Cmcm", "property": "relaxed structure and ground state", "method": {"name": "PBE", "program": "dft", "in_general": "The crystal is relaxed with density functional theory in a plane-wave PAW code, using PBE, a GGA functional, with spin. DFT starts from a learned potential's guess (PET-MAD or PET-OMat) where that lies near the starting structure, and from the starting structure too where the guess goes far. A few collinear magnetic orders are tried wherever a moment survives, and the relaxation keeps the starting symmetry unless such an order lowers it. All this is at 0 K, for perfectly ordered crystals, without zero-point energy, spin–orbit coupling, a Hubbard U or long-range dispersion forces."}, "structure": {"cell": {"a": 9.488, "b": 7.773, "c": 5.761}, "sites": [["La", "8g", 0.178, 0.3367, 0.25], ["Al", "4a", 0, 0, 0], ["Al", "4c", 0, 0.6965, 0.25]], "relaxed_in": "PBE", "starting_structure": "a calculated one from the Materials Project", "before_relaxation": {"space_group": "Cmcm", "cell": {"a": 9.471, "b": 7.795, "c": 5.742}, "sites": [["La", "8g", 0.1774, 0.3357, 0.25], ["Al", "4a", 0, 0, 0], ["Al", "4c", 0, 0.6983, 0.25]]}}, "values": {"volume_Å3_per_atom": 26.56, "density_g_per_cm3": 5.19, "formation_energy_eV_per_atom": -0.41, "band_gap_eV": 0.0, "magnetic_order": "none"}, "notes_on_the_results": {"notes": ["Relaxed LaAl: space group Cmcm, 8 atoms in the primitive cell, 26.56 Å³ per atom, 5.19 g/cm³", "Neighbours: La has 8 Al at 3.24 to 3.61 Å and 5 La (1 at 3.38, 2 at 3.46 and 2 at 3.84 Å). Al1 has 4 Al (2 at 2.76 and 2 at 2.88 Å) and 8 La (4 at 3.43 and 4 at 3.61 Å) [icosahedron]. Al2 has 2 Al at 2.76 Å (63° apart) and 8 La (2 at 3.24, 2 at 3.27 and 4 at 3.35 Å).", "Formation energy: −0.410 eV per atom, from double hcp La (space group P6_3/mmc) and fcc Al (space group Fm-3m).", "Magnetism: no moments. No lower state came from starting with parallel spins.", "Band gap (PBE): none, so it is a metal. The density of states at the Fermi level, averaged over about 0.1 eV, is 0.43 per eV per atom."]}, "run_times": {"this_calculation": ["PBE single point, 5 runs (8 atoms): from 9 s (48 k-points, spin-polarised) to 19 s (420 k-points) on 4 vCPUs (Intel Xeon), summing to 65 s.", "PBE relaxation (8 atoms, 180 k-points, 6 steps): 25 s on 4 vCPUs (Intel Xeon).", "PBE single point with band energies (8 atoms, 200 k-points, bands at 197 k-points): 24 s on 4 vCPUs (Intel Xeon).", "Together these used 7.6 vCPU-minutes."]}}